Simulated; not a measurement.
{"formula": "CoAs3", "space_group": "Im-3", "property": "the elastic constants, and the bulk, shear and Young's moduli", "method": {"name": "small strains, starting from the crystal as relaxed in vdW-DF-cx", "program": "VASP 6.6.1", "run_in": "vdW-DF-cx", "as_run": ["VASP strained the relaxed crystal, in vdW-DF-cx."], "in_general": "The cell is strained slightly along each independent direction, its atoms are relaxed, and the elastic constants are read from the stresses, in the ground state's own method and magnetic order. The moduli are Hill's means for a dense polycrystal at 0 K. They say how a perfect crystal gives at first, and nothing of when it yields or breaks. Our DFT code, VASP or ABINIT gives the forces and stresses, and our own scripts fit the constants to them. Outside our DFT code they also relax the atoms, and they correct VASP's stress for its cutoff."}, "notes": ["VASP strained the relaxed crystal, in vdW-DF-cx."], "structure": {"cell": {"a": 8.171}, "sites": [["Co", "8c", 0.25, 0.25, 0.25], ["As", "24g", 0, 0.1519, 0.3408]], "relaxed_in": "vdW-DF-cx", "starting_structure": "a measured one from the Crystallography Open Database"}, "values": {"bulk_modulus_in_GPa": 126, "shear_modulus_in_GPa": 90, "Young's_modulus_in_GPa": 219}, "notes_on_the_results": {"notes": ["Elastic constants in GPa (atoms relaxed under strains of about 2%): C₁₁ = 266, C₁₂ = 56.1, C₄₄ = 81.5.", "A polycrystal, by Hill's mean: bulk modulus 126 GPa, shear modulus 90.3 GPa, Young's modulus 219 GPa, Poisson's ratio 0.21."]}, "run_times": {"this_calculation": ["The learned potential PET-OMat, finite-difference Hessian to precondition DFT's relaxation, 2 runs (16 atoms): 8 to 9 s each on 4 vCPUs (AMD EPYC).", "VASP, vdW-DF-cx relaxation in a fixed cell for the elastic constants, 2 runs (16 atoms, 8×8×8 k-mesh, 3 steps): 30 to 32 min each on 32 vCPUs.", "Together these used 33 vCPU-hours."]}}